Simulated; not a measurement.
{"formula": "Ag6Mo10O33", "space_group": "P-1", "property": "point defect", "of": {"defect": "Ta on Mo's site", "site": ["Mo", "2i", 0.182, -0.0007, 0.6842]}, "method": {"name": "DD-RSH-CAM supercell at one k-point, with the atoms held where r²SCAN left them after a search in PBEsol, and corrected for its size", "program": "VASP 6.6.1, with our DFT code for the band gap and the permittivities, and pydefect 0.10.1 for the correction", "known_error": "Four deep acceptors' levels were 0.4 to 1.2 eV deeper than measured."}, "notes": ["Charges from +1 to −1 were calculated, in a supercell of 98 atoms whose images lie 9.5 Å apart. There, at one mean-value k-point, away from Γ, VASP relaxed eleven defect structures with PBEsol, and then, with r²SCAN, the best at each charge that the defect held. A relaxation stops, often at its first step in the second functional, once it is predicted to gain under 4 meV more in the first or 8 meV in the second, and that gain is counted. One that runs out of steps may have up to 50 meV left. The size correction (after Kumagai and Oba) uses a static permittivity of 12 to 30 by axis. Of three sites it is on the one that is lowest at a charge of −1, by 0.31 and 0.35 eV in PBEsol. Its other charges were started only there, and on another site its levels may differ. Of the five sites that Mo has, only three were calculated.", "VASP then ran DD-RSH-CAM on four of the defect's structures and on the perfect cell, with the atoms held. Those are the states that were stable in r²SCAN or might become so, with any other spin that lay lowest in PBEsol but that neither of the two could hold, and the hybrid hasn't tested any other charge. The valence-band top is the perfect cell's highest level, moved by r²SCAN's step from its k-point to the true top, and the gap of 4.2 eV is DD-RSH-CAM's by our DFT code. DD-RSH-CAM's share of exact exchange falls from 100% at short range to 20% at long range, which is the inverse of the crystal's electronic permittivity, and is half way between at 0.4 Å. Where a band edge is made of d levels whose shell isn't full, DD-RSH-CAM's gap can be far too wide: by 1 to 3 eV in the monoxides from MnO to NiO (Liu et al., 2020, J. Phys.: Condens. Matter 32, 015502). In our tests it is 0.7 eV too wide in TiO₂, whose shell is empty, and in LiCoO₂, whose cobalt has no moment, it is 6.5 eV where HSE06 gives 4.2.", "Where Ta has a partly filled d or f shell, its levels are less sure, since its structures and spins come from semilocal functionals, and a hybrid too can misplace such a shell.", "This Ta has no valence electron left to give once the defect's charge is −1, so at +1 the further holes are on the host's atoms. Only the nearest neighbours are listed, so longer bonds may be left out.", "Spin–orbit coupling is left out, though it is strong in the 5d shell of Ta, so any level or spin that involves that shell is less sure.", "The remaining notes are on the crystal's structure and ground state.", "r²SCAN puts Cu's and Ag's filled d levels too high, so such a compound's gap is typically 0.8 to 1.5 eV too narrow, and can close."], "caution": "Some of these results are doubtful; see the notes after them.", "values": {"host_band_gap_eV": 4.25, "stable_charges": null, "transition_levels": [{"charges": "+1/0", "above_valence_band_eV": null, "below_conduction_band_eV": null}, {"charges": "0/-1", "above_valence_band_eV": null, "below_conduction_band_eV": null}]}, "structure": {"cell": {"a": 7.527, "b": 8.18, "c": 11.269, "alpha": 83.68, "beta": 77.36, "gamma": 74.75}, "sites": [["Ag", "2i", 0.1606, 0.478, 0.2098], ["Ag", "2i", 0.347, 0.0146, 0.2474], ["Ag", "2i", 0.494, 0.4472, 0.7621], ["Mo", "2i", 0.0678, 0.7647, 0.5074], ["Mo", "2i", 0.1505, 0.2041, 0.97], ["Mo", "2i", 0.182, -0.0007, 0.6842], ["Mo", "2i", 0.2904, 0.797, 0.9836], ["Mo", "2i", 0.4348, 0.2281, 0.4922], ["O", "1a", 0, 0, 0], ["O", "2i", 0.0302, 0.0115, 0.3764], ["O", "2i", 0.0373, 0.6201, 0.6264], ["O", "2i", 0.0993, 0.1713, 0.7742], ["O", "2i", 0.1054, 0.6686, 0.0218], ["O", "2i", 0.1787, 0.2122, 0.1181], ["O", "2i", 0.1778, 0.6512, 0.3814], ["O", "2i", 0.1864, 0.1756, 0.5188], ["O", "2i", 0.215, 0.8273, 0.7879], ["O", "2i", 0.2574, 0.3539, 0.8887], ["O", "2i", 0.2937, 0.8242, 0.5303], ["O", "2i", 0.327, 0.8006, 0.1301], ["O", "2i", 0.3484, 0.0065, 0.9208], ["O", "2i", 0.3915, 0.3826, 0.5917], ["O", "2i", 0.4049, 0.3306, 0.3531], ["O", "2i", 0.4432, 0.0148, 0.6216], ["O", "2i", 0.4839, 0.6509, 0.9147]], "relaxed_in": "r²SCAN", "starting_structure": "a calculated one from the Materials Project"}, "ground_state": {"method": "r²SCAN", "program": "our DFT code", "energy_above_hull_meV_per_atom": 15, "magnetic_order": "none"}, "notes_on_the_results": {"notes": ["The study in r²SCAN has these doubts. A hole traps itself beside it by 0.80 eV, and in the perfect crystal by 0.72 eV, so the defect hardly binds it, and the energy and levels at a charge of 0 aren't counted. The hybrid ran only on its structures, so a level beside a charge of 0 isn't settled here either.", "As the Fermi level rises through the gap, the defect's charge seems to go from +1 to 0, then −1. (+1/0) isn't settled, and came out 0.97 eV above the valence-band top and 3.28 eV below the conduction-band bottom. (0/−1) isn't settled, and came out 1.41 eV above the valence-band top and 2.83 eV below the conduction-band bottom.", "Counting from the valence-band top, the study from r²SCAN's energies, in HSE06's gap of 3.1 eV, has (0/−1) at 0.80 eV. That puts (0/−1) 2.31 eV below HSE06's conduction-band bottom. That study's energy at a charge of 0 isn't plain r²SCAN's, whose self-interaction tends to spread a carrier. The trapped hole's energy is taken from its orbital, as calculated in the same structure without that carrier. Not all of that study's levels are settled.", "At a charge of −1, it has 4 O at 1.82 to 2.04 Å, where Mo had 4 O at 1.72 to 1.97 Å. At a charge of 0, with one unpaired electron and 54% of the atoms' spin on one Ag, it has 4 O at 1.82 to 2.03 Å, where Mo had 4 O at 1.72 to 1.97 Å. At a charge of +1, it has 6 O at 1.93 to 1.99 Å, where Mo had 4 O at 1.72 to 1.97 Å, and lies 0.4 Å off the site, and 2 O atoms have moved 0.6 to 0.8 Å off their sites, and two O have formed a bond of 1.51 Å.", "At a charge of 0, DD-RSH-CAM leaves a force of 1.3 eV/Å, net of any in the perfect cell, on an atom, so that state might gain up to some tenths of an eV by relaxing. With self-interaction taken out, the study in r²SCAN traps a hole 0.80 eV from the valence-band top, at a charge of 0. Methods can differ by half an eV or more on such a carrier, even on one structure.", "No starting structure put a second hole into the first one's distortion, so a state with two may lie lower than any here, which would deepen its level or add one."]}, "run_times": {"this_property": ["Our DFT code, r²SCAN DFPT permittivity and Born charges with their ground state (49 atoms, 32 k-points, further k-points of its own for the field's response): 2.2 min on 16 vCPUs (AMD EPYC).", "Our DFT code, RPA@r²SCAN dielectric matrix at one q-point with its ground state (49 atoms, 1 k-point, 2,721 empty bands, 100 eV screening cutoff): 2.1 min on 16 vCPUs (AMD EPYC).", "Our DFT code, DD-RSH-CAM single point (49 atoms, 18 k-points): 5.4 min on 32 vCPUs (AMD EPYC).", "Our DFT code, DD-RSH-CAM's screened stand-in single point with band energies (49 atoms, 18 k-points, bands at 4 k-points): 10 min on 32 vCPUs (AMD EPYC).", "Our DFT code, r²SCAN single point (49 atoms, 18 k-points): 11 s on 16 vCPUs (AMD EPYC).", "Our DFT code, HSE06 single point with band energies (49 atoms, 18 k-points, bands at 4 k-points): 8.1 min on 32 vCPUs (AMD EPYC).", "Our DFT code, r²SCAN single point with band energies (49 atoms, 32 k-points, bands at 4 k-points): 18 s on 16 vCPUs (AMD EPYC).", "Our DFT code, r²SCAN DFPT Γ-point phonons, permittivity and Born charges with their ground state (49 atoms, 32 k-points, further k-points of its own for the field's response): 8.8 min on 16 vCPUs (AMD EPYC).", "Our DFT code, r²SCAN DFPT Γ-point phonons with their ground state (49 atoms, 96 k-points): 34 min on 16 vCPUs (AMD EPYC).", "pydefect, finite-size charge corrections, 19 runs: 2 to 6 s each on 4 vCPUs, summing to 65 s.", "Its runs, timed or not, include those on the perfect crystal, and the semilocal search for the defect's structures."]}}